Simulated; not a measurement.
{"formula": "YZrMo4", "space_group": "F-43m", "property": "relaxed structure and formation energy", "method": {"name": "r²SCAN", "program": "dft", "known_error": "On alloys and other crystals with few anions or none in our tests, it missed measured formation enthalpies by 0.05 eV per atom and volumes by 1.5% on average. Its competing phases and elements may have used any of our builds. Put on one zero, their energies agreed within 0.13 meV per atom in nine of ten, but about one magnetic run in fifty ended in another state."}, "notes": ["A learned potential took the relaxation's first steps, and DFT finished it. No distortion of lower symmetry was looked for, except any that an order of spins or orbitals brings, so the crystal may be unstable against one.", "The hull is built from a list of measured and predicted phases of these elements, in the same method. Most of those were relaxed by a learned potential and then loosely by DFT, which in a few left the potential's cell as it was.", "In our tests the cohesive energies of 22 transition metals missed by 0.4 eV per atom on average, and a compound carries its elements' errors in proportion.", "The states at the Fermi level are averaged over about 0.1 eV.", "Our list of phases has no other structure of this formula, so none was compared."], "structure": {"cell": {"a": 7.69}, "sites": [["Y", "4a", 0, 0, 0], ["Zr", "4c", 0.25, 0.25, 0.25], ["Mo", "16e", 0.6251, 0.6251, 0.6251]], "relaxed_in": "r²SCAN", "before_relaxation": {"source": "a calculated one from the Alexandria database", "space_group": "F-43m", "cell": {"a": 7.711}, "sites": [["Y", "4a", 0, 0, 0], ["Zr", "4c", 0.25, 0.25, 0.25], ["Mo", "16e", 0.6251, 0.6251, 0.6251]]}}, "values": {"formation_energy_eV_per_atom": 0.029, "energy_above_hull_meV_per_atom": 94, "cohesive_energy_eV_per_atom": 5.36, "band_gap_eV": 0.0, "states_at_fermi_level_per_eV_per_atom": 0.73, "unenhanced_sommerfeld_coefficient_mJ_per_K2_per_mol_of_atoms": 1.72, "density_g_per_cm3": 8.24, "volume_Å3_per_atom": 18.95, "magnetic_order": "none", "dimensions_of_bonding": 3, "is_polar": false, "nearest_neighbours_Å": {"Mo–Mo": 2.72, "Y–Mo": 3.19, "Zr–Mo": 3.19}, "neighbours": {"Y": "12 Mo at 3.19 Å and 4 Zr at 3.33 Å", "Zr": "12 Mo at 3.19 Å and 4 Y at 3.33 Å", "Mo": "6 Mo at 2.72 Å, 3 Y at 3.19 Å and 3 Zr at 3.19 Å [icosahedron]"}, "lowest_mixture_of_other_formulas": [{"formula": "ZrMo2", "space_group": "Fd-3m", "share_of_atoms": 0.5, "formation_energy_eV_per_atom": -0.13, "structure_is_from": "the Materials Project"}, {"formula": "Mo", "share_of_atoms": 0.333}, {"formula": "Y", "share_of_atoms": 0.167}], "energy_above_that_mixture_meV_per_atom": 94}, "notes_on_the_results": {"notes": ["The formation energy is relative to hcp Y (ferromagnetic in r²SCAN, unlike the real metal; the moments lower that metal by about 40 meV per Y atom), ω-Zr (lower in r²SCAN than its usual form) and bcc Mo.", "No lower state came from starting with parallel or opposed spins."]}, "run_times": {"relaxation_and_ground_state": ["The learned potential PET-MAD, first guess at the structure, which DFT may not use (6 atoms): 14 s on 4 vCPUs (AMD EPYC).", "r²SCAN single point, 14 runs: from 7 s (6 atoms, 7×7×7 k-mesh, light settings) to 52 s (12 atoms, 216 k-points, spin-polarised, light settings) on 4 vCPUs (Intel Xeon), summing to 3.9 min.", "r²SCAN single point (12 atoms, 256 k-points, spin-polarised, light settings): 17 s on 16 vCPUs (Intel Xeon).", "r²SCAN relaxation (6 atoms, 7×7×7 k-mesh, 4 steps): 27 s on 4 vCPUs (Intel Xeon).", "r²SCAN single point with band energies (6 atoms, 7×7×7 k-mesh, bands at 72 k-points): 27 s on 4 vCPUs (Intel Xeon).", "Together these used 24 vCPU-minutes."]}}